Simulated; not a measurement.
{"formula": "Ca2PbSe3", "space_group": "Immm", "property": "effective masses", "method": {"name": "r²SCAN+rVV10 without spin–orbit coupling or phonons, as the bare bands' conductivity masses, averaged over each edge's carriers at 300 K", "program": "The DFT code and BoltzTraP2 26.3.1", "known_error": "Without spin–orbit coupling, masses in compounds of Tl, Pb, Bi, Po or At can be far off, and in our tests on two lead chalcogenides were about four times the measured ones or more."}, "notes": ["A carrier's mass is the harmonic mean over directions.", "The distance to the next band is the least at one k-point, among the states within 0.1 eV of the edge.", "Spin–orbit coupling on its heavy atoms can change the masses markedly.", "Coordinates of k are in the reciprocal axes of the conventional cell.", "The remaining notes are on the crystal's structure and ground state.", "The gap in r²SCAN+rVV10 is typically 20 to 30% too narrow, by our tests.", "With spin–orbit coupling a gap in r²SCAN+rVV10 is usually too narrow, so it needn't be nearer the real one than the gap without."], "values": {"electron_mass_mₑ": 0.22, "electron_masses_by_direction_mₑ": {"along b": 0.086, "along a": 1.0, "along c": 1.1}, "electron_density_of_states_mass_mₑ": 0.8, "effective_density_of_conduction_states_at_300_K_per_cm3": 1.8e+19, "conduction_bottom_at": "zone-boundary point k = (0.5, 0.5, 0)", "distance_to_the_next_conduction_band_eV": 0.47, "hole_mass_mₑ": 0.4, "hole_masses_by_direction_mₑ": {"along b": 0.15, "along c": 1.6, "along a": 5.1}, "hole_density_of_states_mass_mₑ": 1.6, "effective_density_of_valence_states_at_300_K_per_cm3": 5.1e+19, "valence_top_at": "zone-boundary point k = (0, 0.5, 0.5)", "distance_to_the_next_valence_band_eV": 0.9}, "structure": {"cell": {"a": 4.227, "b": 6.005, "c": 12.77}, "sites": [["Ca", "4i", 0, 0, 0.3348], ["Pb", "2a", 0, 0, 0], ["Se", "2d", 0.5, 0, 0.5], ["Se", "4j", 0.5, 0, 0.174]], "relaxed_in": "r²SCAN+rVV10", "starting_structure": "a calculated one from the Alexandria database"}, "ground_state": {"method": "r²SCAN+rVV10", "program": "dft", "energy_above_hull_meV_per_atom": 17, "magnetic_order": "none"}, "run_times": {"this_property": ["r²SCAN+rVV10 single point with band energies (6 atoms, 72 k-points, bands at 65 k-points): 11 s on 4 vCPUs (Intel Xeon).", "r²SCAN+rVV10 single point with band energies, 5 runs (6 atoms, 72 k-points): from 5 s (bands at 320 k-points) to 7 s (bands at 267 k-points) on 16 vCPUs, summing to 31 s.", "BoltzTraP2, band interpolation and Boltzmann transport (6 atoms, 2 bands, 811 irreducible k-points): 38 s on 4 vCPUs (AMD EPYC).", "Together these used 12 vCPU-minutes."]}}